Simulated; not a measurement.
{"step": "CH3CCCCH2* → CH2CCCCH2* + H*", "face": "CoSi₂(110)", "about": "Part of a network of reactions for the thermal atomic layer deposition of CoSi2 on itself. The slab was cut from the crystal at rev-vdW-DF2's lattice (a = 5.349 Å), and is 7.6 Å thick, with its lowest 60% of atoms held and Co and Si outermost. In rev-vdW-DF2 its surface energy is 16% above that of the lowest face that was tried, (111), at chemical potentials midway between those of the film's equilibria with its two neighbouring solids. In rev-vdW-DF2's tests of this slab with Cl, CO and an adatom, a finer k-mesh than the energies' moved an energy of adsorption by up to 0.03 eV (1.8%), a wider cell (where the site was the same) by 0.02 eV (1.3%), and more held layers by 0.03 eV (1.8%), where the percentages are of those energies' mean size.", "method": "Plane-wave PAW DFT in our DFT code. rev-vdW-DF2 made the structures and vibrations, from starts that learned potentials proposed, and r²SCAN+rVV10, optB88-vdW and RPBE are single points on those structures. optB88-vdW is close kin to rev-vdW-DF2, so their agreement shows little, and RPBE has no dispersion, so it binds large fragments too weakly. A star marks what is adsorbed. Each fragment is alone in its cell on a clean face, where a film that grows is crowded and rough. Energies are electronic, with no zero-point energy unless they say so. The slab is Co30Si60, with its lowest 54 atoms held, in a cell of 1.21 nm² by 25 Å, with a dipole correction. Its k-mesh is 2×2 shifted for structures and 3×3 shifted for energies, which are extrapolated from a Gaussian smearing of 0.2 eV. Each energy had a search for lower electronic states. rev-vdW-DF2's also tested for a magnet, and the other methods have spin only where it found one. Wavenumbers are with the slab held still, so by the reduced mass the stretch of a bond to one of its atoms is too low, by up to about half where that atom is much the lighter. Reactants and products are each at their lowest found, and apart, from runs that aren't among those timed here. Atoms count as bonded within 1.22 times the sum of their covalent radii plus 0.1 Å, and hollows of different stacking aren't told apart.", "search": "The learned potential PET-MAD began 18 scans and 40 guesses with the bonds half made, and refined the lowest, which it also tried at 24 other places. Another learned potential climbed from 32 copies of the lowest tops. DFT tried 2 of the lowest paths, and a lower one may exist. Moves between sites and conformers are taken to be faster than the step. One calculator jumped between all these structures, which is the likely cause of any warning on its trajectory's energy.", "known_errors": ["Against 15 barriers of small molecules on Ru, Rh, Ir and NiAl, derived from measurements (three are those of functionals that match molecular beams, one of them RPBE), the mean absolute error was 0.41 eV (46% of the mean size) in rev-vdW-DF2, 0.50 (55%) in r²SCAN+rVV10, 0.35 (39%) in optB88-vdW and 0.16 (18%) in RPBE. On average rev-vdW-DF2 put the 7 from the gas 0.56 eV (77%) too low, the 5 splittings on the surface 0.29 eV (31%) too low and the 3 recombinations 0.28 eV (22%) too high. In rev-vdW-DF2, 29 differences between them of over 0.2 eV (0.87 on average) were 58% off, and 86% had the right sign. So rev-vdW-DF2 missed our pass mark (0.2 eV and 25%, with differences under 50% off and 85% right in sign). RPBE met it. Trends between faces are barely tested. No measured case had a halogen, a precursor or a large ligand, or was on Mo or a silicide.", "A random 162 steps were searched again on PET-MAD alone, about three times as hard and from another seed. In rev-vdW-DF2 its top was over 0.1 eV lower (about 14% of a typical barrier) in 24, and that much higher in 11. Only 10 of the lower ones were converged saddles that lead to the products, and those were at most 0.5 eV lower.", "As a test of the program alone, VASP made r²SCAN+rVV10 single points on the same structures for 1099 steps of smaller fragments without spin. Its barriers differed from our DFT code's by a mean 0.004 eV (0.6% of their mean size), and by at most 0.03."], "outcome": "The top is a saddle that was converged on DFT's forces, with a negative curvature along its mode. DFT relaxations from its two sides gave the structures before and after it. Those could stop at 0.05 eV/Å, so either may be a shelf and no true minimum.", "top_above_the_reactants_eV": {"rev-vdW-DF2": 0.73, "r²SCAN+rVV10": 0.74, "optB88-vdW": 0.88, "RPBE": 1.02, "range": "0.29 eV, 34% of their mean size (0.15 eV without RPBE)"}, "reaction_energy_eV": {"rev-vdW-DF2": 0.37, "r²SCAN+rVV10": 0.3, "optB88-vdW": 0.51, "RPBE": 0.69, "range": "0.39 eV, 83% of their mean size (0.21 eV without RPBE)", "signs": "agree"}, "rates": {"about": "By transition-state theory, at kT/h over the highest in free energy of the top and the two sides, with no tunnelling, diffusion or count of equivalent paths. Where two fragments meet, a constant is per site, and is to be multiplied by both coverages. The adsorbate's atoms vibrate harmonically on a rigid slab, with imaginary modes and those under 50 cm⁻¹ raised to that, which understates the entropy of what is loosely bound.", "°C": [200, 300, 400], "forward": {"rev-vdW-DF2_zero_point_change_to_the_top_eV": -0.15, "rev-vdW-DF2_prefactor_over_the_top_at_300_°C_per_s": "2.0e+12", "log10_rate_constant_per_s": {"rev-vdW-DF2": [6.2, 7.3, 8.1], "r²SCAN+rVV10": [6.0, 7.2, 8.0], "optB88-vdW": [4.5, 5.9, 6.9], "RPBE": [3.0, 4.7, 5.9], "range": [3.2, 2.6, 2.2], "range_without_RPBE": [1.7, 1.4, 1.2]}}, "backward": {"rev-vdW-DF2_zero_point_change_to_the_top_eV": -0.02, "rev-vdW-DF2_prefactor_over_the_top_at_300_°C_per_s": "8.2e+12", "log10_rate_constant_per_s": {"rev-vdW-DF2": [9.3, 10.0, 10.4], "r²SCAN+rVV10": [8.4, 9.2, 9.8], "optB88-vdW": [9.1, 9.8, 10.3], "RPBE": [9.5, 10.2, 10.6], "range": [1.1, 1.0, 0.8], "range_without_RPBE": [0.9, 0.8, 0.6]}}}, "in_rev-vdW-DF2": {"apart": {"CH3CCCCH2*": "C to 1 Si (×2); C to 1 Co and 1 Si (×2)", "CH2CCCCH2*": "C to 1 Co (×2); C to 1 Co and 1 Si (×2); C to 1 Si", "H*": "H to 1 Co and 1 Si"}, "along_the_path": {"before": {"eV_against_the_top_on_the_structures_mesh": -0.58, "parting_C7–H8_Å": 1.13, "bonded": "C to 1 Co; C to 1 Co and 1 Si (×2); C to 1 Si"}, "top": {"eV_against_the_top_on_the_structures_mesh": 0.0, "parting_C7–H8_Å": 1.72, "bonded": "C to 1 Co (×2); C to 1 Co and 1 Si (×2); C to 1 Si; H to 1 Co"}, "after": {"eV_against_the_top_on_the_structures_mesh": -0.24, "parting_C7–H8_Å": 2.52, "bonded": "C to 1 Co (×2); C to 1 Co and 1 Si; C to 1 Si (×2); H to 1 Co and 1 Si"}}, "at_the_top": {"bonds_to_the_slab_Å": {"C1–Co(s)": [2.1], "C4–Si(s)": [1.94], "C4–Co(s)": [2.07], "C5–Si(s)": [1.92], "C6–Si(s)": [1.87], "C6–Co(s)": [2.23], "C7–Co(s)": [2.1], "H8–Co(s)": [1.53]}, "own_bonds_Å": {"C1–C4": 1.42, "C4–C5": 1.45, "C5–C6": 1.42, "C6–C7": 1.45}, "bader_charge_e": -2.2, "bader_charges_e": {"C1": -0.13, "C4": -0.71, "C5": -0.63, "C6": -0.71, "C7": -0.11}, "work_function_eV": {"clean": 5.09, "with_it": 4.63}, "d_band_centre_of_the_bonded_atoms_when_clean_eV": -1.17, "largest_move_of_a_slab_atom_Å": 0.3, "wavenumbers_cm-1": "827i 181 205 236 271 306 344 430 437 465 505 577 693 735 819 844 880 1003 1035 1071 1128 1246 1333 1413 1429 1844 2982 3011 3054 3095", "structure_Å": "C1 0.00 0.00 2.13; H2 -0.79 0.67 2.47; H3 0.14 -0.90 2.73; C4 1.10 0.54 1.42; C5 2.29 -0.26 1.17; C6 3.68 0.01 1.27; C7 4.41 0.93 2.13; H8 5.41 2.16 1.47; H9 3.82 1.61 2.75; H10 5.27 0.50 2.65; Co(s) -0.20 -0.34 0.07; Si(s) 0.71 1.99 0.20; Si(s) 1.86 -1.72 0.00; Co(s) 4.95 1.49 0.18; Si(s) 4.57 -0.91 -0.09"}}, "run_times": ["a search for a fragment's poses with the learned potential PET-MAD (100 atoms): 943 s on 16 vCPUs (AMD EPYC).", "a search for a step's saddles with the learned potential PET-MAD (100 atoms): 1,617 s on 16 vCPUs (AMD EPYC).", "rev-vdW-DF2 search for a saddle and its ends in our DFT code, with the learned potential PET-MAD choosing the steps (100 atoms): 871 s on 16 vCPUs (Intel Xeon).", "rev-vdW-DF2 relaxation of a slab in our DFT code (90 atoms): 25 s on 16 vCPUs (AMD EPYC).", "rev-vdW-DF2 single point on a slab in our DFT code, with a search for lower electronic states, 3 runs (90 to 100 atoms): 59 to 470 s each on 16 vCPUs (AMD EPYC, Intel Xeon).", "r²SCAN+rVV10 single point on a slab in our DFT code, with a search for lower electronic states, 2 runs (90 to 100 atoms): 132 to 276 s each on 16 vCPUs (AMD EPYC, Intel Xeon).", "optB88-vdW single point on a slab in our DFT code, with a search for lower electronic states, 2 runs (90 to 100 atoms): 154 to 205 s each on 16 vCPUs (Intel Xeon).", "RPBE single point on a slab in our DFT code, with a search for lower electronic states, 2 runs (90 to 100 atoms): 36 to 38 s each on 16 vCPUs (AMD EPYC).", "searches for saddles and their ends with a learned potential, and not DFT (100 atoms): 16 s on one shared H100.", "rev-vdW-DF2 force constants of an adsorbate by finite differences in our DFT code, 2 runs (100 atoms): 747 to 753 s each on 16 vCPUs (Intel Xeon)."]}